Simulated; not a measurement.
{"material": "amorphous Tb₁O₁.₂₉N₀.₁₄ on Si₃Ge", "family": "amorphous insulators on silicon, germanium and other cubic channels", "design": {"channel": "Si3Ge", "host": "Tb", "guest": null, "share": 0.5, "nitrogen": 0.1}, "what": "one periodic stack of amorphous Tb₁O₁.₂₉N₀.₁₄ and Si₃Ge(001), with two interfaces", "formula": "Tb46Ge24N8O73Si64", "method": "A stack is periodic, with two abrupt interfaces on Si₃Ge(001), and has no native oxide, interlayer, hydrogen or fixed charge. The insulator has just enough extra anions to take the electrons of the faces' cut bonds. The channel is an unstrained, ordered cell of eight atoms, and not a random alloy. The insulator was melted and quenched between the faces by the learned potential PET-MAD, with every mass set to 25 u, under restraints that keep the channel whole, its back bonds free of anions, the anions apart and the film unpolarised. Then r²SCAN relaxed it for up to about eight steps at one k-point, with the channel's inner planes held, and lined up the two sides by the potentials at their atoms. The insulator's edges are medians over 6 cells of the glass alone, which PET-MAD quenched and r²SCAN relaxed. They are from PBE0 with 1/ε∞ of exact exchange, in one snapshot of PET-MAD's zero-point and 300 K vibrations. The channel's edges are HSE06's at r²SCAN's lattice, with the valence edge raised as spin–orbit coupling raises r²SCAN's. The code is our DFT code, but for the channel's lattice and spin–orbit shift and the glass's ε∞, which are VASP's.", "check_against_measurements": {"summary": "This method failed its check, against internal photoemission from one group on 12 channels and photoemission from seven groups on silicon. Between channels, a change in the insulator's conduction edge over the channel's valence edge was 0.68 eV off (root mean square), where 0.5 was allowed and predicting no change gives 0.70. A change of insulator was 0.69 eV off for electrons, against 0.64, and 0.87 for holes, against 0.92. Without silica, both were about twice as far off as predicting no change. Against internal photoemission, the conduction edges of insulators other than silica lay 0.5 eV too low on silicon, on average, and 0.5 eV too high on germanium. Barriers for holes were 0.7 eV too high on average, and Al₂O₃'s and HfO₂'s on silicon 0.9 to 2.3 eV too high. Nine of the alloy channels weren't compared, SiGe among them. The channel's gap, which the barrier for electrons subtracts, is unchecked, as are the density, the permittivity and the bonds.", "properties": {}}, "known_limit": "Where our DFT code holds a lanthanide's 4f shell in the core, it uses pslibrary's PAW files with an added f projector. That projector was set by agreement with VASP, so a repeat in VASP isn't wholly independent.", "caveats": ["The potential feels no long-range field, and it sets where the ions near the interface end up, and so the interface's dipole. Melting eight pairs again in r²SCAN moved their mean barriers by up to 0.7 eV, and the standard errors leave that out.", "A stack has a gap if r²SCAN gives it over 0.3 eV at its one k-point. The others are averaged in, and the mean is unsound if they are the majority.", "The learned potential treated Tb as Y. DFT has Tb with its 4f shell in the core, so the edges leave out any 4f levels.", "By our own rule, a cell is partly crystallised if its cations' strongest Bragg peak is over half a perfect crystal's. Glassy ones have 0.15 to 0.4 of it, and some lie between.", "The hybrid's gaps of these glasses can miss those of real films by about 2 eV either way. Silica's is 9.9 eV against a measured 8.9 (Afanas'ev and Stesmans, 2000)."], "this_stack": {"electron_barrier_ev": 1.521, "hole_barrier_ev": 1.696, "r2scan_gap_at_one_k_point_ev": 0.897}, "mean_of_all_stacks": {"electron_barrier_ev": 1.836, "hole_barrier_ev": 1.381, "percent_with_a_gap": 80.0}, "partly_crystallised": false, "strongest_bragg_peak_of_the_cations": 0.48, "mean_atom_of_the_channel_faces": {"bonds_to_insulator_anions": 2.0, "bonds_to_insulator_cations": 0.062, "bonds_along_the_face": 0.0, "share_with_under_four_bonds": 0.0}, "largest_force_left_ev_angstrom": 0.185, "quench_ps": 13.8, "structure_from_learned_potential": {"lattice_angstrom": [[10.99, 0.0, 0.0], [0.0, 10.99, 0.0], [0.0, 0.0, 31.987]], "sites_fractional": [["Si", 0.0228, 0.0208, 0.4324], ["Si", 0.2274, 0.2257, 0.4358], ["Si", 0.0236, 0.5112, 0.4382], ["Si", 0.2298, 0.7266, 0.4342], ["Si", 0.5219, 0.0403, 0.4363], ["Si", 0.7223, 0.2532, 0.4264], ["Si", 0.5153, 0.5259, 0.4282], ["Si", 0.7263, 0.7223, 0.4343], ["Ge", 0.1257, 0.3725, 0.3917], ["Si", 0.3727, 0.1268, 0.3913], ["Ge", 0.1249, 0.8731, 0.3901], ["Si", 0.3729, 0.6327, 0.3883], ["Ge", 0.6125, 0.3816, 0.3829], ["Si", 0.8743, 0.1313, 0.39], ["Ge", 0.6229, 0.8805, 0.3902], ["Si", 0.8781, 0.6208, 0.3934], ["Si", 0.9994, 0.2519, 0.3455], ["Ge", 0.2531, 0.9992, 0.3454], ["Si", 0.9963, 0.7472, 0.3464], ["Ge", 0.2515, 0.4995, 0.3451], ["Si", 0.4918, 0.2468, 0.3437], ["Ge", 0.7546, 0.0006, 0.3445], ["Si", 0.4994, 0.7549, 0.3449], ["Ge", 0.7547, 0.5038, 0.3442], ["Si", 0.1236, 0.1264, 0.3006], ["Si", 0.3764, 0.3736, 0.3006], ["Si", 0.1236, 0.6264, 0.3006], ["Si", 0.3764, 0.8736, 0.3006], ["Si", 0.6236, 0.1264, 0.3006], ["Si", 0.8764, 0.3736, 0.3006], ["Si", 0.6236, 0.6264, 0.3006], ["Si", 0.8764, 0.8736, 0.3006], ["Si", 0.9986, 0.0014, 0.2586], ["Si", 0.2514, 0.2486, 0.2586], ["Si", 0.9986, 0.5014, 0.2586], ["Si", 0.2514, 0.7486, 0.2586], ["Si", 0.4986, 0.0014, 0.2586], ["Si", 0.7514, 0.2486, 0.2586], ["Si", 0.4986, 0.5014, 0.2586], ["Si", 0.7514, 0.7486, 0.2586], ["Ge", 0.1236, 0.3736, 0.2157], ["Si", 0.3764, 0.1264, 0.2157], ["Ge", 0.1236, 0.8736, 0.2157], ["Si", 0.3764, 0.6264, 0.2157], ["Ge", 0.6236, 0.3736, 0.2157], ["Si", 0.8764, 0.1264, 0.2157], ["Ge", 0.6236, 0.8736, 0.2157], ["Si", 0.8764, 0.6264, 0.2157], ["Si", 0.9986, 0.2486, 0.1718], ["Ge", 0.2514, 0.0014, 0.1718], ["Si", 0.9986, 0.7486, 0.1718], ["Ge", 0.2514, 0.5014, 0.1718], ["Si", 0.4986, 0.2486, 0.1718], ["Ge", 0.7514, 0.0014, 0.1718], ["Si", 0.4986, 0.7486, 0.1718], ["Ge", 0.7514, 0.5014, 0.1718], ["Si", 0.1236, 0.1264, 0.1288], ["Si", 0.3764, 0.3736, 0.1288], ["Si", 0.1236, 0.6264, 0.1288], ["Si", 0.3764, 0.8736, 0.1288], ["Si", 0.6236, 0.1264, 0.1288], ["Si", 0.8764, 0.3736, 0.1288], ["Si", 0.6236, 0.6264, 0.1288], ["Si", 0.8764, 0.8736, 0.1288], ["Si", 0.0058, 0.9966, 0.0852], ["Si", 0.2525, 0.2505, 0.0852], ["Si", 0.0056, 0.5002, 0.0866], ["Si", 0.2478, 0.7519, 0.0848], ["Si", 0.4983, 0.0063, 0.0866], ["Si", 0.7571, 0.2398, 0.0873], ["Si", 0.5066, 0.4958, 0.0876], ["Si", 0.7551, 0.7445, 0.0875], ["Ge", 0.1342, 0.383, 0.0407], ["Si", 0.3819, 0.1348, 0.0415], ["Ge", 0.1247, 0.8769, 0.0363], ["Si", 0.3874, 0.6282, 0.0475], ["Ge", 0.6324, 0.3632, 0.0456], ["Si", 0.89, 0.1276, 0.0428], ["Ge", 0.636, 0.8815, 0.0475], ["Si", 0.8878, 0.628, 0.0445], ["Si", 0.9923, 0.2716, 0.0005], ["Ge", 0.2681, 0.0089, 0.9919], ["Si", 0.9861, 0.7534, 0.9944], ["Ge", 0.2957, 0.4954, 0.9973], ["Si", 0.4972, 0.2684, 0.9978], ["Ge", 0.7826, 0.9769, 0.0002], ["Si", 0.4897, 0.7772, 0.0091], ["Ge", 0.7806, 0.4749, 0.0053], ["Tb", 0.7055, 0.9054, 0.6545], ["O", 0.2522, 0.8946, 0.6779], ["Tb", 0.2259, 0.0388, 0.867], ["N", 0.7535, 0.4431, 0.8183], ["O", 0.4009, 0.5375, 0.6673], ["O", 0.0597, 0.0398, 0.6246], ["Tb", 0.0388, 0.3823, 0.7147], ["Tb", 0.2474, 0.51, 0.6204], ["O", 0.5869, 0.5772, 0.7435], ["O", 0.5463, 0.2059, 0.9546], ["O", 0.0589, 0.2108, 0.9614], ["O", 0.0586, 0.4452, 0.6477], ["O", 0.7047, 0.2357, 0.7494], ["O", 0.5822, 0.0349, 0.6933], ["O", 0.241, 0.786, 0.8839], ["Tb", 0.0954, 0.1328, 0.7866], ["O", 0.2702, 0.1815, 0.8157], ["O", 0.1184, 0.5349, 0.5607], ["Tb", 0.6373, 0.0958, 0.5674], ["O", 0.4581, 0.7163, 0.8268], ["O", 0.3247, 0.7386, 0.7467], ["Tb", 0.6013, 0.419, 0.5957], ["O", 0.7467, 0.8519, 0.7791], ["O", 0.7842, 0.8791, 0.8663], ["O", 0.3056, 0.5837, 0.9473], ["O", 0.4481, 0.1464, 0.8718], ["O", 0.0137, 0.8455, 0.7211], ["Tb", 0.7165, 0.7223, 0.5511], ["Tb", 0.4712, 0.7816, 0.6042], ["Tb", 0.5186, 0.5456, 0.9379], ["O", 0.1158, 0.6905, 0.6402], ["Tb", 0.3678, 0.1631, 0.6041], ["O", 0.8918, 0.3701, 0.9821], ["N", 0.6195, 0.1585, 0.45], ["Tb", 0.7707, 0.4565, 0.8912], ["Tb", 0.61, 0.6097, 0.6732], ["O", 0.2769, 0.2806, 0.4803], ["O", 0.1252, 0.1199, 0.4495], ["Tb", 0.8388, 0.3694, 0.5223], ["O", 0.6441, 0.8876, 0.5876], ["O", 0.5102, 0.4196, 0.8868], ["O", 0.9635, 0.9457, 0.4719], ["Tb", 0.3774, 0.611, 0.5245], ["Tb", 0.7168, 0.2025, 0.6697], ["O", 0.3058, 0.6887, 0.5846], ["N", 0.4227, 0.4011, 0.7924], ["O", 0.6495, 0.6307, 0.8872], ["O", 0.4377, 0.137, 0.5422], ["O", 0.9023, 0.072, 0.7855], ["O", 0.0031, 0.4486, 0.4838], ["O", 0.2074, 0.3646, 0.8883], ["O", 0.8978, 0.5203, 0.7406], ["O", 0.1815, 0.5144, 0.7353], ["Tb", 0.424, 0.9064, 0.7141], ["O", 0.452, 0.48, 0.4714], ["O", 0.719, 0.9978, 0.9506], ["O", 0.5566, 0.222, 0.6195], ["O", 0.8684, 0.8397, 0.9793], ["Tb", 0.0456, 0.7875, 0.5096], ["O", 0.0414, 0.6819, 0.9553], ["O", 0.6561, 0.3, 0.543], ["Tb", 0.9262, 0.8981, 0.821], ["O", 0.8066, 0.2553, 0.8872], ["Tb", 0.0197, 0.2788, 0.8997], ["Tb", 0.9698, 0.6028, 0.6015], ["Tb", 0.1456, 0.5962, 0.9032], ["O", 0.9822, 0.265, 0.5554], ["O", 0.8026, 0.5263, 0.5643], ["Tb", 0.3707, 0.9306, 0.5209], ["O", 0.1168, 0.6312, 0.45], ["Tb", 0.15, 0.355, 0.5327], ["N", 0.2251, 0.3014, 0.597], ["O", 0.0519, 0.1233, 0.8617], ["N", 0.2843, 0.0297, 0.9363], ["N", 0.4121, 0.3868, 0.9781], ["O", 0.9611, 0.7167, 0.7996], ["O", 0.768, 0.7737, 0.4809], ["O", 0.1159, 0.1822, 0.7223], ["O", 0.1695, 0.5771, 0.8337], ["O", 0.4331, 0.4386, 0.5561], ["O", 0.9661, 0.4842, 0.8838], ["Tb", 0.3848, 0.8462, 0.9241], ["O", 0.1499, 0.9322, 0.8137], ["Tb", 0.593, 0.8649, 0.8263], ["Tb", 0.552, 0.5326, 0.8267], ["O", 0.7849, 0.0785, 0.6158], ["Tb", 0.038, 0.2573, 0.6207], ["Tb", 0.7149, 0.8013, 0.9208], ["O", 0.0346, 0.3327, 0.7962], ["Tb", 0.9311, 0.0008, 0.5706], ["N", 0.5259, 0.9588, 0.4807], ["Tb", 0.8581, 0.7342, 0.7373], ["Tb", 0.701, 0.0347, 0.753], ["Tb", 0.4709, 0.1876, 0.8054], ["Tb", 0.2332, 0.3894, 0.8172], ["O", 0.3623, 0.9535, 0.5934], ["O", 0.5289, 0.798, 0.6708], ["O", 0.7917, 0.0612, 0.5277], ["O", 0.5408, 0.7379, 0.9623], ["Tb", 0.379, 0.2833, 0.913], ["O", 0.1437, 0.919, 0.5432], ["O", 0.9157, 0.2434, 0.6771], ["Tb", 0.6381, 0.1059, 0.8992], ["O", 0.4966, 0.9858, 0.7774], ["O", 0.5505, 0.9087, 0.8934], ["Tb", 0.0077, 0.037, 0.692], ["Tb", 0.1836, 0.8649, 0.6104], ["Tb", 0.2574, 0.7508, 0.815], ["Tb", 0.4852, 0.2981, 0.5035], ["O", 0.6227, 0.6195, 0.4444], ["O", 0.7824, 0.3428, 0.46], ["Tb", 0.7475, 0.9824, 0.471], ["O", 0.6025, 0.6229, 0.6038], ["N", 0.9215, 0.7871, 0.5659], ["Tb", 0.1616, 0.7296, 0.705], ["O", 0.7762, 0.7242, 0.6752], ["O", 0.3797, 0.8694, 0.9948], ["O", 0.4998, 0.7522, 0.5349], ["O", 0.6775, 0.4128, 0.669], ["O", 0.7101, 0.5183, 0.958], ["Tb", 0.9594, 0.5256, 0.8107], ["Tb", 0.8116, 0.2342, 0.8171], ["Tb", 0.7179, 0.431, 0.7439], ["O", 0.2717, 0.7676, 0.482], ["O", 0.8174, 0.007, 0.6992], ["O", 0.6604, 0.1086, 0.8276], ["Tb", 0.3813, 0.5356, 0.7356]]}, "structure_after_r2scan": {"lattice_angstrom": [[10.99, 0.0, 0.0], [0.0, 10.99, 0.0], [0.0, 0.0, 31.987]], "sites_fractional": [["Si", 0.0183, 0.021, 0.4284], ["Si", 0.2223, 0.2258, 0.4327], ["Si", 0.0176, 0.5082, 0.4361], ["Si", 0.2206, 0.7271, 0.4316], ["Si", 0.5205, 0.0356, 0.4354], ["Si", 0.718, 0.2524, 0.4239], ["Si", 0.5079, 0.5295, 0.428], ["Si", 0.723, 0.7218, 0.4312], ["Ge", 0.1217, 0.3729, 0.3898], ["Si", 0.3709, 0.125, 0.3909], ["Ge", 0.1202, 0.8733, 0.3874], ["Si", 0.369, 0.6347, 0.3874], ["Ge", 0.6062, 0.3833, 0.3826], ["Si", 0.8707, 0.1324, 0.3879], ["Ge", 0.6184, 0.8803, 0.389], ["Si", 0.8738, 0.6183, 0.3919], ["Si", 0.9983, 0.2509, 0.3441], ["Ge", 0.2524, 0.9994, 0.3443], ["Si", 0.9934, 0.7444, 0.3451], ["Ge", 0.2505, 0.4992, 0.3443], ["Si", 0.4902, 0.2453, 0.3432], ["Ge", 0.7526, 0.9989, 0.3436], ["Si", 0.4978, 0.7534, 0.3439], ["Ge", 0.7512, 0.5022, 0.3434], ["Si", 0.1236, 0.1264, 0.3006], ["Si", 0.3764, 0.3736, 0.3006], ["Si", 0.1236, 0.6264, 0.3006], ["Si", 0.3764, 0.8736, 0.3006], ["Si", 0.6236, 0.1264, 0.3006], ["Si", 0.8764, 0.3736, 0.3006], ["Si", 0.6236, 0.6264, 0.3006], ["Si", 0.8764, 0.8736, 0.3006], ["Si", 0.9986, 0.0014, 0.2586], ["Si", 0.2514, 0.2486, 0.2586], ["Si", 0.9986, 0.5014, 0.2586], ["Si", 0.2514, 0.7486, 0.2586], ["Si", 0.4986, 0.0014, 0.2586], ["Si", 0.7514, 0.2486, 0.2586], ["Si", 0.4986, 0.5014, 0.2586], ["Si", 0.7514, 0.7486, 0.2586], ["Ge", 0.1236, 0.3736, 0.2157], ["Si", 0.3764, 0.1264, 0.2157], ["Ge", 0.1236, 0.8736, 0.2157], ["Si", 0.3764, 0.6264, 0.2157], ["Ge", 0.6236, 0.3736, 0.2157], ["Si", 0.8764, 0.1264, 0.2157], ["Ge", 0.6236, 0.8736, 0.2157], ["Si", 0.8764, 0.6264, 0.2157], ["Si", 0.9986, 0.2486, 0.1718], ["Ge", 0.2514, 0.0014, 0.1718], ["Si", 0.9986, 0.7486, 0.1718], ["Ge", 0.2514, 0.5014, 0.1718], ["Si", 0.4986, 0.2486, 0.1718], ["Ge", 0.7514, 0.0014, 0.1718], ["Si", 0.4986, 0.7486, 0.1718], ["Ge", 0.7514, 0.5014, 0.1718], ["Si", 0.1236, 0.1264, 0.1288], ["Si", 0.3764, 0.3736, 0.1288], ["Si", 0.1236, 0.6264, 0.1288], ["Si", 0.3764, 0.8736, 0.1288], ["Si", 0.6236, 0.1264, 0.1288], ["Si", 0.8764, 0.3736, 0.1288], ["Si", 0.6236, 0.6264, 0.1288], ["Si", 0.8764, 0.8736, 0.1288], ["Si", 0.0049, 0.996, 0.085], ["Si", 0.2505, 0.2513, 0.0855], ["Si", 0.0036, 0.4997, 0.0862], ["Si", 0.2464, 0.7536, 0.0845], ["Si", 0.4983, 0.0045, 0.0865], ["Si", 0.7535, 0.2417, 0.0878], ["Si", 0.5056, 0.4976, 0.0876], ["Si", 0.7539, 0.7435, 0.0869], ["Ge", 0.1279, 0.3787, 0.0401], ["Si", 0.3805, 0.1356, 0.0424], ["Ge", 0.1214, 0.8756, 0.0345], ["Si", 0.3839, 0.6278, 0.0474], ["Ge", 0.629, 0.3642, 0.0453], ["Si", 0.8814, 0.1237, 0.0441], ["Ge", 0.6291, 0.875, 0.0464], ["Si", 0.8821, 0.6226, 0.043], ["Si", 0.9837, 0.2629, 0.0014], ["Ge", 0.2682, 0.0131, 0.9918], ["Si", 0.9793, 0.7493, 0.9939], ["Ge", 0.2903, 0.4926, 0.9991], ["Si", 0.4916, 0.2703, 0.999], ["Ge", 0.7767, 0.9724, 0.001], ["Si", 0.4815, 0.7752, 0.0064], ["Ge", 0.774, 0.4703, 0.0024], ["Tb", 0.7017, 0.8958, 0.65], ["O", 0.2553, 0.8811, 0.6755], ["Tb", 0.1806, 0.0236, 0.8703], ["N", 0.751, 0.4357, 0.8178], ["O", 0.421, 0.5104, 0.659], ["O", 0.0475, 0.031, 0.6254], ["Tb", 0.0334, 0.3791, 0.7096], ["Tb", 0.2281, 0.5051, 0.6272], ["O", 0.5872, 0.5726, 0.7394], ["O", 0.5401, 0.2044, 0.9564], ["O", 0.0453, 0.1914, 0.963], ["O", 0.0238, 0.4409, 0.6406], ["O", 0.6713, 0.2256, 0.7595], ["O", 0.5719, 0.0247, 0.6901], ["O", 0.2385, 0.8231, 0.8797], ["Tb", 0.1006, 0.146, 0.7864], ["O", 0.2692, 0.1705, 0.8287], ["O", 0.1226, 0.5389, 0.5569], ["Tb", 0.625, 0.0906, 0.5629], ["O", 0.4505, 0.723, 0.825], ["O", 0.3159, 0.7209, 0.7452], ["Tb", 0.5563, 0.4094, 0.5957], ["O", 0.7467, 0.8446, 0.7748], ["O", 0.7916, 0.8488, 0.8629], ["O", 0.2903, 0.5857, 0.9509], ["O", 0.4857, 0.1998, 0.8711], ["O", 0.9979, 0.8453, 0.7199], ["Tb", 0.7073, 0.7162, 0.5462], ["Tb", 0.4618, 0.7719, 0.6037], ["Tb", 0.495, 0.5417, 0.934], ["O", 0.0973, 0.6909, 0.6387], ["Tb", 0.3523, 0.1489, 0.603], ["O", 0.8879, 0.3631, 0.9795], ["N", 0.6159, 0.1566, 0.4465], ["Tb", 0.7642, 0.4586, 0.8893], ["Tb", 0.6196, 0.5953, 0.6687], ["O", 0.2689, 0.2802, 0.4774], ["O", 0.1208, 0.1193, 0.4451], ["Tb", 0.8296, 0.3648, 0.5206], ["O", 0.6316, 0.8845, 0.5838], ["O", 0.424, 0.4525, 0.8782], ["O", 0.9594, 0.9468, 0.4679], ["Tb", 0.3386, 0.6055, 0.5263], ["Tb", 0.7045, 0.1915, 0.6646], ["O", 0.2949, 0.6776, 0.59], ["N", 0.4171, 0.3948, 0.7862], ["O", 0.6321, 0.6195, 0.885], ["O", 0.4204, 0.1355, 0.5399], ["O", 0.9053, 0.0767, 0.7774], ["O", 0.9986, 0.4462, 0.4815], ["O", 0.1834, 0.3618, 0.8986], ["O", 0.8947, 0.5068, 0.7399], ["O", 0.1886, 0.5157, 0.7034], ["Tb", 0.4239, 0.8916, 0.7132], ["O", 0.4426, 0.4851, 0.4707], ["O", 0.7188, 0.9925, 0.9505], ["O", 0.5398, 0.2109, 0.6173], ["O", 0.8629, 0.8377, 0.9795], ["Tb", 0.0286, 0.7848, 0.5054], ["O", 0.0267, 0.6804, 0.9529], ["O", 0.6384, 0.3041, 0.5424], ["Tb", 0.9225, 0.8911, 0.8125], ["O", 0.79, 0.2555, 0.8888], ["Tb", 0.9976, 0.2756, 0.9044], ["Tb", 0.9597, 0.5995, 0.5971], ["Tb", 0.1348, 0.5729, 0.9063], ["O", 0.9783, 0.2631, 0.5524], ["O", 0.8065, 0.5353, 0.5548], ["Tb", 0.3655, 0.9237, 0.5181], ["O", 0.1103, 0.629, 0.4463], ["Tb", 0.1508, 0.3528, 0.5336], ["N", 0.2115, 0.2951, 0.5999], ["O", 0.0127, 0.1311, 0.8582], ["N", 0.2881, 0.0458, 0.9352], ["N", 0.4015, 0.3821, 0.9771], ["O", 0.9751, 0.7073, 0.7933], ["O", 0.7704, 0.7732, 0.4768], ["O", 0.1176, 0.1852, 0.7211], ["O", 0.1715, 0.5762, 0.8371], ["O", 0.4016, 0.426, 0.5514], ["O", 0.9581, 0.4791, 0.8835], ["Tb", 0.387, 0.8601, 0.9214], ["O", 0.1327, 0.9361, 0.8101], ["Tb", 0.5982, 0.8655, 0.8258], ["Tb", 0.535, 0.5369, 0.825], ["O", 0.7742, 0.0795, 0.6113], ["Tb", 0.0213, 0.2489, 0.6183], ["Tb", 0.713, 0.7972, 0.9204], ["O", 0.0681, 0.3487, 0.7933], ["Tb", 0.9269, 0.9977, 0.5674], ["N", 0.53, 0.9581, 0.4809], ["Tb", 0.8516, 0.7181, 0.7339], ["Tb", 0.6924, 0.0285, 0.7495], ["Tb", 0.4781, 0.1856, 0.8044], ["Tb", 0.2555, 0.3884, 0.8296], ["O", 0.3512, 0.9431, 0.59], ["O", 0.5316, 0.7842, 0.67], ["O", 0.7877, 0.0691, 0.5245], ["O", 0.5298, 0.7345, 0.9593], ["Tb", 0.357, 0.2568, 0.9179], ["O", 0.1258, 0.9147, 0.5416], ["O", 0.907, 0.2362, 0.6787], ["Tb", 0.6408, 0.1125, 0.9016], ["O", 0.4947, 0.9817, 0.7761], ["O", 0.5568, 0.9127, 0.8923], ["Tb", 0.9957, 0.0407, 0.6943], ["Tb", 0.1715, 0.8591, 0.6088], ["Tb", 0.2495, 0.7521, 0.8142], ["Tb", 0.4729, 0.2961, 0.4998], ["O", 0.6199, 0.6195, 0.4426], ["O", 0.7799, 0.3412, 0.4572], ["Tb", 0.7475, 0.9853, 0.4682], ["O", 0.5991, 0.6133, 0.5988], ["N", 0.9052, 0.7892, 0.5621], ["Tb", 0.1507, 0.7293, 0.7031], ["O", 0.7823, 0.7166, 0.6694], ["O", 0.3768, 0.8739, 0.9921], ["O", 0.4684, 0.7476, 0.5336], ["O", 0.6743, 0.3969, 0.6695], ["O", 0.6951, 0.5099, 0.956], ["Tb", 0.9619, 0.5163, 0.81], ["Tb", 0.8066, 0.216, 0.8191], ["Tb", 0.7086, 0.4173, 0.7449], ["O", 0.2566, 0.77, 0.4796], ["O", 0.8032, 0.0103, 0.694], ["O", 0.669, 0.0781, 0.8293], ["Tb", 0.3801, 0.524, 0.7282]]}, "definitions": "The barrier for holes is the channel's valence edge less the insulator's, and that for electrons is the insulator's conduction edge less the channel's. By our own rule, the glass's valence edge passes over one filled level for every 20 anions, which in oxides usually puts it 0.2 to 0.7 eV under the highest, and with nitrogen can put it further. Its conduction edge passes over up to as many empty levels that are spread over fewer than ten atoms.", "run_times": ["r²SCAN and HSE06 on the channel's crystal in our DFT code (8 atoms): 120 s on 16 vCPUs (Intel Xeon).", "melt, quench and vibrations of the glass with PET-MAD, 6 runs (97 atoms): 5,318 to 5,458 s each on 4 vCPUs (AMD EPYC).", "r²SCAN relaxation of the glass in our DFT code, 6 runs (97 atoms): 115 to 506 s each on 16 vCPUs (AMD EPYC, Intel Xeon).", "levels of the glass in our DFT code, once with HSE06 and twice with dielectric-dependent PBE0, 6 runs (97 atoms): 297 to 489 s each on 16 vCPUs (AMD EPYC, Intel Xeon).", "melt and quench of the insulator on the channel with PET-MAD, 10 runs (215 atoms): 557 to 1,071 s each on 16 vCPUs (AMD EPYC, Intel Xeon).", "r²SCAN relaxation of the stack in our DFT code, 10 runs (215 atoms): 243 to 434 s each on 16 vCPUs (AMD EPYC, Intel Xeon)."]}